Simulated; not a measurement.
{"formula": "PtO2", "space_group": "P6_3mc", "property": "point defect", "of": {"defect": "N on O's site", "site": ["O", "2b", "1/3", "2/3", 0.387]}, "method": {"name": "r²SCAN+rVV10 supercell at one k-point, searched from several starting structures in PBEsol, corrected for its size, and set against HSE06's band edges", "program": "VASP 6.6.1, with our DFT code for the band edges and the permittivity, and pydefect 0.10.1 for the correction", "known_error": "Twenty-four acceptors' levels were 0.26 eV from measured ones on average, and mostly too deep; formation energies were 0.5 eV off for Schottky and Frenkel pairs, nearly all in halides, and a like calculation of neutral oxygen vacancies was 0.8 eV off."}, "notes": ["The remaining notes are on the crystal's structure and ground state.", "In our tests on compounds of Rh, Ir, Pd, Pt or Au with oxygen or a halogen, the gap in r²SCAN+rVV10 was typically 30 to 50% narrower than HSE06's, which may itself be too wide."], "caution": "Some of these results are doubtful; see the notes after them.", "values": {"host_band_gap_eV": 3.04, "stable_charges": [1, 0, -1], "transition_levels": [{"charges": "+1/0", "above_valence_band_eV": 0.61, "below_conduction_band_eV": 2.43}, {"charges": "0/-1", "above_valence_band_eV": 1.9, "below_conduction_band_eV": 1.15}], "formation_energy_with_fermi_level_at_valence_band_top_eV": {"+1": 2.43, "0": 3.04, "-1": 4.94}, "formation_energy_with_fermi_level_in_mid_gap_eV": 3.04, "growth_for_these_energies": {"chemical_potentials_from_elements_at_0_K_eV": {"N": -1.03, "O": -0.61}, "in_equilibrium_with": ["N₂ gas at 1000 K and 1 bar", "solid Pt₃O₄ from the Materials Project"]}, "unpaired_electrons": {"+1": 0, "0": 1, "-1": 0}, "capture_of_a_carrier": {"charge_before": -1, "captures": "hole", "zero_phonon_line_eV": 1.9, "relaxation_energy_eV": 0.31, "mean_phonon_energy_meV": 62, "huang_rhys_factor": 5.1, "classical_barrier_to_nonradiative_capture_eV": 1.99, "emission_peak_if_radiative_eV": 1.58, "emission_width_at_300_K_eV": 0.36}}, "structure": {"cell": {"a": 3.118, "c": 8.246}, "sites": [["Pt", "2b", "1/3", "2/3", 0], ["O", "2a", 0, 0, 0.1133], ["O", "2b", "1/3", "2/3", 0.387]], "relaxed_in": "r²SCAN+rVV10", "starting_structure": "a calculated one from the Materials Project"}, "ground_state": {"method": "r²SCAN+rVV10", "program": "our DFT code", "energy_above_hull_meV_per_atom": 73, "magnetic_order": "none"}, "notes_on_the_results": {"notes": ["Charges from +1 to −1 were calculated, in a supercell of 72 atoms whose images lie 10.3 Å apart. There, at one mean-value k-point, away from Γ, VASP relaxed nine defect structures with PBEsol, and then, with r²SCAN+rVV10, the best at each charge that the defect held. A relaxation stops, often at its first step in the second functional, once it is predicted to gain under 4 meV more in the first or 8 meV in the second, and that gain is counted. One that runs out of steps may have up to 50 meV left. The size correction (after Kumagai and Oba) uses a static permittivity of 3.7 to 12.9 by axis. Of two sites it is on the one that is lowest at a charge of −1, by 0.02 eV in PBEsol. Its other charges were started only there, and on another site its levels may differ.", "Aligned by the mean electrostatic potential, HSE06's valence-band top lies 0.93 eV below r²SCAN+rVV10's, and its conduction-band bottom 0.52 eV above r²SCAN+rVV10's, whose gap is 1.60 eV with the supercell's settings. These values leave out spin–orbit coupling, which widens the ground state's gap by 0.02 eV. Unless it is said below, a deep level stays put while those edges move, so its depth changes by that edge's shift.", "At a charge of −1, it has 3 Pt at 2.02 Å, where O had 3 Pt at 2.03 Å. At a charge of 0, with one unpaired electron and 52% of the atoms' spin on one N, it has 3 Pt at 1.97 Å, where O had 3 Pt at 2.03 Å. At a charge of +1, it has 3 Pt at 1.95 Å, where O had 3 Pt at 2.03 Å.", "By these energies the crystal can't form from O₂ at 1000 K and 1 bar (−1.10 eV for O), so the growth that needs the least of that gas is taken, whether or not it is the best.", "At a charge of −1 the defect can capture a hole from the valence-band top, which frees 1.90 eV. The atoms then move, by 0.8 amu^½ Å in mass-weighted distance, and give 0.31 eV to phonons, so the emission peaks at 1.58 eV. Of that relaxation, 0.07 eV is the correction for the cell's size, mostly for the ions' polarisation beyond it. The motion and its forces are only those within the cell. By the forces that set off that motion, the phonons' mean energy is 62 meV, and so the Huang–Rhys factor is 5.1. That makes the band 0.33 eV wide at half its height in the cold, and 0.36 eV at 300 K. The two states' parabolas cross 2.0 eV up, which is the classical barrier to capture without light. Any error in HSE06's gap passes into these energies. Stiff modes rule the phonons' mean energy, so the Huang–Rhys factor is a lower bound. In our tests in GaN, this method's emission peaks were 0.15 to 0.9 eV too low.", "The level (+1/0) lies inside r²SCAN's own valence band, and would leave the gap if it moved with that edge to HSE06's. Only the nearest neighbours are listed, so longer bonds may be left out. In such a compound of Pt, HSE06's gap may be too wide as well as too narrow, and the levels' depths err with it. The edges' error also passes into the formation energies of charged states, and of those with a shallow or localised carrier.", "The remaining notes are on the crystal's structure and ground state.", "The crystal lies 73 meV per atom above another structure of this formula, a measured one (COD 1530633) in space group Pnnm."]}, "run_times": {"this_property": ["Our DFT code, r²SCAN single point, 2 runs (6 atoms): 5 s (192 k-points) and 7 s (720 k-points) on 4 vCPUs (AMD EPYC).", "Our DFT code, r²SCAN single point with band energies, 3 runs (6 atoms, 192 k-points): from 6 s (bands at 30 k-points) to 8 s (bands at 89 k-points) on 4 vCPUs (AMD EPYC), summing to 20 s.", "Our DFT code, HSE06 single point with band energies (6 atoms, 192 k-points, bands at 5 k-points): 35 s on 16 vCPUs (Intel Xeon).", "Our DFT code, r²SCAN single point with band energies (6 atoms, 324 k-points, bands at 4 k-points): 9 s on 4 vCPUs (Intel Xeon).", "Our DFT code, r²SCAN DFPT Γ-point phonons, permittivity and Born charges with their ground state (6 atoms, 324 k-points, further k-points of its own for the field's response): 71 s on 4 vCPUs (Intel Xeon).", "pydefect, finite-size charge corrections, 15 runs: 2 to 3 s each on 4 vCPUs (AMD EPYC), summing to 31 s.", "Its runs, timed or not, include those on the perfect crystal, and any on an element, but not those behind its hull of competing phases."]}}